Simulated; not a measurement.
{"formula": "RbCoF3", "space_group": "Pm-3m", "property": "relaxed structure and ground state", "method": {"name": "PBE0", "program": "dft", "in_general": "The crystal is relaxed with density functional theory in a plane-wave PAW code, using PBE0, a hybrid functional with a quarter of exact exchange, with spin. DFT starts from a learned potential's guess (PET-MAD or PET-OMat) where that lies near the starting structure, and from the starting structure too where the guess goes far. A few collinear magnetic orders are tried wherever a moment survives, and the relaxation keeps the starting symmetry unless such an order lowers it. All this is at 0 K, for perfectly ordered crystals, without zero-point energy, spin–orbit coupling, a Hubbard U or long-range dispersion forces. Here r²SCAN relaxes each crystal first and searches its magnetic orders. PBE0 then relaxes it again on a coarser k-mesh, and its energy is corrected to the usual mesh by the change that r²SCAN shows between the two. In HSE06, where we tested it, that leaves an error of about 2 meV per atom in an insulator, and up to 20 in a metal. Where both functionals give a crystal no moments and a gap of over 0.15 eV, and r²SCAN shows that the coarser mesh displaces its structure, that is corrected in the same way.", "caveats": ["The hcp Co that was compared keeps the crystal's symmetry. In our tests in HSE06, a state of its d orbitals with lower symmetry lay up to 0.11 eV per atom below that, though still above fcc Co."]}, "notes": ["The hcp Co that was compared keeps the crystal's symmetry. In our tests in HSE06, a state of its d orbitals with lower symmetry lay up to 0.11 eV per atom below that, though still above fcc Co."], "caution": "Some of these results are doubtful; see the notes after them.", "values": {"volume_Å3_per_atom": 14.21, "density_g_per_cm3": 4.71, "formation_energy_eV_per_atom": -2.704, "band_gap_eV": 5.93, "least_direct_gap_eV": 5.95, "magnetic_order": "antiferromagnetic", "net_spin_moment_μB_per_formula_unit": 0.0, "largest_atomic_spin_moment_μB": 2.66}, "structure": {"cell": {"a": 4.142}, "sites": [["Rb", "1a", 0, 0, 0], ["Co", "1b", 0.5, 0.5, 0.5], ["F", "3c", 0, 0.5, 0.5]], "relaxed_in": "PBE0", "starting_structure": "a calculated one from the Materials Cloud three-dimensional crystals database, as copied in the data set Massive Atomic Diversity", "before_relaxation": {"space_group": "Pm-3m", "cell": {"a": 4.081}, "sites": [["Rb", "1a", 0, 0, 0], ["Co", "1b", 0.5, 0.5, 0.5], ["F", "3c", 0, 0.5, 0.5]]}}, "notes_on_the_results": {"notes": ["Relaxed RbCoF₃: space group Pm-3m, 5 atoms in the primitive cell, 14.21 Å³ per atom, 4.71 g/cm³", "Neighbours: Rb has 12 F at 2.93 Å [RbF₁₂ cuboctahedron]. Co has 6 F at 2.07 Å [CoF₆ octahedron]. F has 2 Co at 2.07 Å (180° apart) and 4 Rb at 2.93 Å. The shortest Rb–Co distance is 3.59 Å.", "Formation energy: −2.704 eV per atom, from bcc Rb (space group Im-3m), ferromagnetic fcc Co (space group Fm-3m; PBE0 puts this form 130 meV per atom lower than hcp Co) and F₂ molecules.", "Magnetism: undecided, since a lower state was reached whose orders weren't searched. The results here are for the lowest of those that were, which is antiferromagnetic, with no net moment. That doubt is from r²SCAN's search. Spins are opposed in all of the Co–Co pairs at 4.14 Å and in none at 5.86 Å. The spins form alternating (111) layers, 2.4 Å apart. The pairs that F bridges at over 140° are Co–F–Co at 4.14 Å (180°), all opposed. The moments within atomic spheres, whose radii are about 0.4 of each atom's shortest bond and so grow with it, are Co ±2.66 μB. This order is the lowest that a search in r²SCAN found from 18 collinear starts. When r²SCAN's parallel spins are started again from other bonds or larger moments, they lead to a lower state than before, on which PBE0 wasn't run. So a lower state may have been missed, and no energy between orders is given.", "r²SCAN had relaxed the crystal to 13.89 Å³ per atom.", "Band gap (PBE0): 5.93 eV, indirect. The least direct gap is 5.95 eV. That is in the zone of the magnetic cell, which is twice as large as the crystal's primitive cell and folds its bands. On this structure r²SCAN's gap is 1.90 eV, and direct."], "on_the_method": {"caveats": ["This order is the lowest that a search in r²SCAN found from 18 collinear starts. When r²SCAN's parallel spins are started again from other bonds or larger moments, they lead to a lower state than before, on which PBE0 wasn't run. So a lower state may have been missed, and no energy between orders is given."]}}, "run_times": {"this_calculation": ["r²SCAN single point, 20 runs (spin-polarised): from 4 s (5 atoms, 128 k-points) to 45 s (20 atoms, 64 k-points, light settings) on 4 vCPUs, summing to 5.4 min.", "r²SCAN relaxation (5 atoms, 9×9×9 k-mesh, spin-polarised, 5 steps): 33 s on 4 vCPUs (Intel Xeon).", "r²SCAN relaxation (10 atoms, 300 k-points, spin-polarised, 7 steps): 31 s on 16 vCPUs (AMD EPYC).", "r²SCAN single point, 15 runs: from 4 s (10 atoms, 98 k-points, spin-polarised, light settings) to 36 s (10 atoms, 4×4×4 k-mesh, spin-polarised) on 4 vCPUs, summing to 3.2 min.", "r²SCAN relaxation, 3 runs (spin-polarised): from 7 s to 14 s (both of those: 5 atoms, 128 k-points, 5 steps) on 4 vCPUs, summing to 30 s.", "r²SCAN relaxation, 4 runs (10 atoms, spin-polarised): from 7 s (4×4×4 k-mesh, 5 steps) to 32 s (300 k-points, 2 steps) on 16 vCPUs, summing to 90 s.", "PBE0 single point, 3 runs (spin-polarised): from 8 s (5 atoms, 128 k-points) to 39 s (10 atoms, 4×4×4 k-mesh) on 16 vCPUs (AMD EPYC), summing to 66 s.", "PBEsol+U single point, 4 runs (spin-polarised): from 2 s (5 atoms, 32 k-points) to 10 s (10 atoms, 16 k-points) on 4 vCPUs, summing to 30 s.", "PBEsol+U search for the lowest filling of the orbitals, 2 runs (spin-polarised, light settings): 3 s (5 atoms, 32 k-points) and 5 s (10 atoms, 16 k-points) on 4 vCPUs (AMD EPYC).", "PBE0 single point, 2 runs (spin-polarised): 20 s (5 atoms, 128 k-points) and 34 s (10 atoms, 4×4×4 k-mesh) on 16 vCPUs (AMD EPYC).", "PBE0 relaxation, 2 runs (spin-polarised, 4 steps): 43 s (5 atoms, 128 k-points) and 79 s (10 atoms, 4×4×4 k-mesh) on 16 vCPUs.", "r²SCAN single point with band energies (10 atoms, 320 k-points, bands at 60 k-points, spin-polarised): 5 s on 16 vCPUs (AMD EPYC).", "r²SCAN single point with band energies (10 atoms, 320 k-points, bands at 19 k-points, spin-polarised): 29 s on 4 vCPUs (Intel Xeon).", "Together these used 2.4 vCPU-hours."]}}